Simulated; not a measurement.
{"formula": "PrLuO3", "space_group": "Pnma", "property": "Bader charges", "method": {"name": "r²SCAN, with Bader's analysis of the density", "program": "our DFT code", "known_error": "In our tests on ten compounds of lanthanides with 4f in the core, our DFT code's charge on the lanthanide was 0.03 to 0.08 e higher than VASP's, and no other element's differed by more."}, "notes": ["A Bader charge is not an oxidation state: in a salt it's usually smaller, and in an alloy it also counts how the atoms share the space.", "Our own script averages the atoms' charges, and gives any maximum of the density on a bond between two like atoms of a non-metal or metalloid to those atoms.", "The remaining notes are on the crystal's structure and ground state.", "Pr is calculated as trivalent, with its 4f electrons held in the core, so their moment and levels are left out. Its PAW file is pslibrary's, regenerated with an added f projector that was set by agreement with VASP.", "Pr's filled 4f level can really lie above the anions' bands, and narrow the gap greatly.", "The gap in r²SCAN is usually too narrow, unless a real 4f level lies inside it."], "structure": {"cell": {"a": 6.007, "b": 8.342, "c": 5.759}, "sites": [["Pr", "4c", 0.0555, 0.25, 0.482], ["Lu", "4a", 0, 0, 0], ["O", "4c", 0.4463, 0.25, 0.6249], ["O", "8d", 0.1967, 0.5664, 0.6943]], "relaxed_in": "r²SCAN", "starting_structure": "a calculated one from the Materials Project"}, "values": {"mean_charges_e": {"Pr": 2.17, "Lu": 2.16, "O": -1.44}, "mean_basin_volumes_Å3": {"Pr": 17.5, "Lu": 11.5, "O": 14.4}}, "ground_state": {"method": "r²SCAN", "program": "our DFT code", "energy_above_hull_meV_per_atom": 0, "magnetic_order_without_4f_moments": "none"}, "run_times": {"this_property": ["Our DFT code, r²SCAN single point with Bader charges (20 atoms, 144 k-points): 46 s on 4 vCPUs (AMD EPYC)."]}}